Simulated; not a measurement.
{"series": "C_i in monolayer WSe₂", "what_changes": "the biaxial strain", "about": "These values are gathered from the members' own records, and the series may have further members that aren't given here. A pair of members is compared in the methods that have both. The methods disagree on it if two put it in opposite orders, each by more than any stated margin, and it's otherwise too close to tell if one is within that margin. Signs are counted likewise. A percentage is null where the mean size is within the margin. Agreement between methods doesn't show that they're right.", "quantities": [{"quantity": "the neutral defect's formation energy, with every element from its own phase, in eV", "methods_and_checks": ["Plane-wave DFT, of single defects or pairs in free-standing monolayers, in cells of 72 to 252 sites at Γ, with no spin–orbit coupling. Each charge's lowest shape and spin was searched for, and charged cells are corrected to a lone defect. HSE06, r²SCAN+rVV10 and rev-vdW-DF2 are relaxed on their own lattices. The screened hybrid, whose exact exchange follows the sheet's screening, is a single point on HSE06's structure. X_Y is X on a site of Y, v a vacancy, ad an adatom and i an interstitial. The levels missed their lab check, by about 15% of the gap against 12 that were measured on substrates, and ordered those no better than chance. HSE06's type of doping was right in 24 of 26 cases. No formation energy was checked against a measurement."], "members": [{"member": "-2%", "note": "At the charge 0 the same atoms were 1.0 eV lower as another defect, in HSE06, which isn't counted.", "HSE06": 4.22, "r²SCAN+rVV10": 4.07, "rev-vdW-DF2": 3.78}, {"member": "0%", "note": "At the charge 0 the same atoms were 0.6 eV lower as another defect, in HSE06, which isn't counted.", "HSE06": 3.82, "r²SCAN+rVV10": 3.7, "rev-vdW-DF2": 3.45}, {"member": "+2%", "note": "At the charge 0 the same atoms were 0.2 eV lower as another defect, in HSE06, which isn't counted.", "HSE06": 3.48, "r²SCAN+rVV10": 3.38, "rev-vdW-DF2": 3.15}, {"member": "+4%", "HSE06": 3.18, "r²SCAN+rVV10": 3.1, "rev-vdW-DF2": 2.89}], "agreement": {"margin": 0.1, "all methods": {"on_each_member's_sign": {"agree": 4, "disagree": 0}, "on_each_pair's_order": {"agree": 6, "disagree": 0}}, "r²SCAN+rVV10 against HSE06": {"on_each_member's_sign": {"agree": 4, "disagree": 0}, "on_each_pair's_order": {"agree": 6, "disagree": 0}, "mean_difference": -0.112, "mean_absolute_difference_as_percent_of_the_mean_size": 3.1, "mean_absolute_difference_in_changes_between_members_as_percent_of_their_mean_size": 6.6}, "rev-vdW-DF2 against HSE06": {"on_each_member's_sign": {"agree": 4, "disagree": 0}, "on_each_pair's_order": {"agree": 6, "disagree": 0}, "mean_difference": -0.357, "mean_absolute_difference_as_percent_of_the_mean_size": 9.7, "mean_absolute_difference_in_changes_between_members_as_percent_of_their_mean_size": 14.2}}}, {"quantity": "the (+1/0) level, in eV above the middle of each method's own gap", "methods_and_checks": ["Plane-wave DFT, of single defects or pairs in free-standing monolayers, in cells of 72 to 252 sites at Γ, with no spin–orbit coupling. Each charge's lowest shape and spin was searched for, and charged cells are corrected to a lone defect. HSE06, r²SCAN+rVV10 and rev-vdW-DF2 are relaxed on their own lattices. The screened hybrid, whose exact exchange follows the sheet's screening, is a single point on HSE06's structure. X_Y is X on a site of Y, v a vacancy, ad an adatom and i an interstitial. The levels missed their lab check, by about 15% of the gap against 12 that were measured on substrates, and ordered those no better than chance. HSE06's type of doping was right in 24 of 26 cases. No formation energy was checked against a measurement."], "members": [{"member": "-2%", "note": "HSE06's gap is 2.15 eV. At the charge 0 the same atoms were 1.0 eV lower as another defect, in HSE06, which isn't counted.", "HSE06": -1.1, "screened hybrid": -1.05, "r²SCAN+rVV10": -1.03, "rev-vdW-DF2": -0.96}, {"member": "0%", "note": "HSE06's gap is 2.08 eV. At the charge 0 the same atoms were 0.6 eV lower as another defect, in HSE06, which isn't counted.", "HSE06": -1.12, "screened hybrid": -1.07, "r²SCAN+rVV10": -1.03, "rev-vdW-DF2": -1.02}, {"member": "+2%", "note": "HSE06's gap is 1.79 eV. At the charge 0 the same atoms were 0.2 eV lower as another defect, in HSE06, which isn't counted.", "HSE06": -1.0, "screened hybrid": -0.96, "r²SCAN+rVV10": -0.93, "rev-vdW-DF2": -0.92}, {"member": "+4%", "note": "HSE06's gap is 1.49 eV.", "HSE06": -0.92, "screened hybrid": -0.88, "r²SCAN+rVV10": -0.89, "rev-vdW-DF2": -0.86}], "agreement": {"margin": 0.1, "all methods": {"on_each_member's_sign": {"agree": 4, "disagree": 0}, "on_each_pair's_order": {"agree": 1, "disagree": 0, "too_close_to_tell": 5}}, "screened hybrid against HSE06": {"on_each_member's_sign": {"agree": 4, "disagree": 0}, "on_each_pair's_order": {"agree": 3, "disagree": 0, "too_close_to_tell": 3}, "mean_difference": 0.045, "mean_absolute_difference_as_percent_of_the_mean_size": 4.3, "mean_absolute_difference_in_changes_between_members_as_percent_of_their_mean_size": 5.7}, "r²SCAN+rVV10 against HSE06": {"on_each_member's_sign": {"agree": 4, "disagree": 0}, "on_each_pair's_order": {"agree": 2, "disagree": 0, "too_close_to_tell": 4}, "mean_difference": 0.065, "mean_absolute_difference_as_percent_of_the_mean_size": 6.3, "mean_absolute_difference_in_changes_between_members_as_percent_of_their_mean_size": 25.7}, "rev-vdW-DF2 against HSE06": {"on_each_member's_sign": {"agree": 4, "disagree": 0}, "on_each_pair's_order": {"agree": 1, "disagree": 0, "too_close_to_tell": 5}, "mean_difference": 0.095, "mean_absolute_difference_as_percent_of_the_mean_size": 9.2, "mean_absolute_difference_in_changes_between_members_as_percent_of_their_mean_size": 37.1}}}]}